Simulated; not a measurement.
{"formula": "Fe14CoZn", "space_group": "Cmmm", "property": "electric field gradients and quadrupole couplings", "method": {"name": "r²SCAN", "program": "dft", "known_error": "In our tests on 74 crystals, none a known magnet or with a U, 83 quadrupole couplings lay typically 10% from the measured ones, but small ones can be far off, and in four salts with nearly degenerate d orbitals Fe's Mössbauer splittings were mostly 1.6 to 3 times too large."}, "notes": ["The gradients are for atoms at rest. Vzz is the tensor's principal value of largest size. A coupling is the size of eQVzz/h, for the isotope's tabulated quadrupole moment Q (Stone, IAEA, INDC(NDS)-0833, 2021). A site's number counts its element's sites in the structure's order.", "The gradients are those of the magnetic state, whose order, uneven filling of the orbitals or slight distortion can give a site a gradient or an asymmetry that the structure's symmetry forbids. Where it makes a site's atoms differ, the largest is given. An NQR line leaves out the hyperfine field of that order, which would split it.", "The remaining notes are on the crystal's structure and ground state.", "r²SCAN puts the magnetic metals Cr, Fe and Co too low in energy beside many of their compounds, so one that has been made can seem unstable, most of all where that element is among its competing phases.", "r²SCAN can give a metal moments that are too large, or that the real one lacks, and can choose the wrong order."], "caution": "Some of these results are doubtful; see the notes after them.", "values": {"sites": {"Fe1": {"Vzz_1e21_V_per_m2": -0.6, "asymmetry": 0.87}, "Fe2": {"Vzz_1e21_V_per_m2": 0.56, "asymmetry": 0.94}, "Fe3": {"Vzz_1e21_V_per_m2": -0.66, "asymmetry": 0.02}, "Fe4": {"Vzz_1e21_V_per_m2": 4.26, "asymmetry": 0.61}, "Fe5": {"Vzz_1e21_V_per_m2": 1.41, "asymmetry": 0.75}, "Fe6": {"Vzz_1e21_V_per_m2": 2.3, "asymmetry": 0.68}, "Co": {"Vzz_1e21_V_per_m2": 3.21, "asymmetry": 0.22, "Vzz_axis": "along a", "isotope": "59Co", "quadrupole_coupling_size_MHz": 32.6, "highest_NQR_line_MHz": 6.94}, "Zn": {"Vzz_1e21_V_per_m2": 1.11, "asymmetry": 0.35, "isotope": "67Zn", "quadrupole_coupling_size_MHz": 3.29, "highest_NQR_line_MHz": 0.964}}}, "structure": {"cell": {"a": 5.758, "b": 8.088, "c": 8.069}, "sites": [["Fe", "2a", 0, 0, 0], ["Fe", "2b", 0.5, 0, 0], ["Fe", "4e", 0.25, 0.25, 0], ["Fe", "4f", 0.25, 0.25, 0.5], ["Fe", "8n", 0, 0.2475, 0.2496], ["Fe", "8o", 0.256, 0, 0.2499], ["Co", "2c", 0.5, 0, 0.5], ["Zn", "2d", 0, 0, 0.5]], "relaxed_in": "r²SCAN", "starting_structure": "a calculated one from the Alexandria database"}, "ground_state": {"method": "r²SCAN", "program": "dft", "energy_above_hull_meV_per_atom": 9, "magnetic_order": "ferromagnetic"}, "notes_on_the_results": {"notes": ["By Löwdin's projections, Co's d orbitals hold 7.77 electrons, and dxy + dx²−y² − (dxz + dyz)/2 − dz² is +0.05, with z along the axis of Vzz. These counts move charge from anions to cations, so they compare only between sites with like neighbours, and to about 0.03 electron. A positive imbalance makes Vzz more positive, but uneven p orbitals, which aren't counted, often outweigh it.", "At Fe1, Fe2, Fe3, Fe4, Fe5, Fe6 and Zn, a coarser mesh of k-points may change the gradient by up to a quarter, or by 0.04 × 10²¹ V/m² where it is small.", "Where the asymmetry is near 1, Vzz's sign and axis say little."]}, "run_times": {"this_property": ["r²SCAN single point with electric field gradients, 2 runs (16 atoms, spin-polarised): 97 s (500 k-points) and 3.0 min (968 k-points) on 16 vCPUs (Intel Xeon).", "r²SCAN single point (16 atoms, 1,152 k-points, spin-polarised): 4.2 min on 16 vCPUs (Intel Xeon).", "Together these used 2.4 vCPU-hours."]}}